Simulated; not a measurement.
{"material": "amorphous SiO₂/largely crystalline HfO₂ with an oxide layer of 75% Tb and 25% Mg", "family": "dipole layers between amorphous silica and largely crystalline hafnia", "design": {"dopant": "Tb", "codopant": "Mg", "share": 25}, "added_cations_1e14_per_cm2": {"Mg": 1.81, "Tb": 5.44}, "method": "Learned potentials made this structure. NEP89 quenched the two films, and PET-MAD relaxed them, and then, with every mass set to 25 u, melted the middle of the stack at 5000 K, held it at 3200 K for 4.5 ps, cooled it to 1400 K in 9 ps and then to 100 K, and relaxed it. r²SCAN in our DFT code at 500 eV (PAW, Γ point, dipole correction) then relaxed it for up to 12 steps, towards 0.12 eV/Å. Atoms tagged 0 stayed where the potentials put them, and those tagged 2 moved as one body. The undoped stacks' and crystalline oxides' values were calculated beforehand in our DFT code, with the same PAW files. A threshold shift is the vacuum step of a blank, which is the same stack with a layer of HfO₂, less this stack's. The learned potential is poor for open 4f shells, so it melted Y in place of Tb, and only the DFT relaxation tells the two apart. There Tb is trivalent, with its 4f electrons held in the core, so their levels are left out of the gap.", "check_against_measurements": "This method missed its check: for six elements, differences between mean shifts were 0.32 V off, where 0.25 was allowed and predicting no change gives 0.44. That supports a large change's direction, and not its size. The other quantities are unchecked. No measured shift was compared for Tb.", "limits": "There is no silicon channel, gate metal or fixed charge, and the layer was put at the interface by hand. The potentials have no explicit long-range electrostatics. PET-MAD's energies favour large dipoles more than r²SCAN's do, so it probably exaggerates differences between layers. The slab's free faces can set its gap. The melt's height is fixed by an assumed volume for each oxide, which the added thickness mostly repeats.", "note": "This is one small glass. Its step scatters from glass to glass by 0.6 to 1.2 V, depending on the layer, so only the mean of many is a prediction. A state's shares are as our DFT code divides it among the atoms, and another division would give other shares.", "caution": "Some of these results are doubtful; see the notes after them.", "zero_of_the_shifts": "The blank only adds HfO₂ to HfO₂, which should shift nothing, yet its vacuum step lies 0.26 ± 0.05 V from that of the stack with no layer, for an unknown cause. So the zero of these shifts is unsure by about that much, and those from the blank were mostly more negative than the measured ones.", "threshold_shift_of_all_cells_V": {"mean": -0.389, "standard_error": 0.071, "cells": 128, "mean_from_the_stack_with_no_layer": -0.124}, "r2SCAN": {"vacuum_step_hafnia_less_silica_eV": 0.131, "slab_gap_eV": 4.442, "highest_filled_state_shares": {"Si": 0.0, "O": 0.95, "Hf": 0.05, "Tb": 0.0, "Mg": 0.0}, "lowest_empty_state_shares": {"Si": 0.01, "O": 0.43, "Hf": 0.44, "Tb": 0.12, "Mg": 0.0}, "threshold_shift_V": -0.527, "largest_force_left_eV_per_angstrom": 0.117, "dopants": {"Mg": {"effective_coordination_number": 3.93, "oxygen_bond_angstrom": 2.001, "share_of_its_oxygens_on_Si": 0.57, "share_of_its_oxygens_on_Hf": 0.29}, "Tb": {"effective_coordination_number": 5.41, "oxygen_bond_angstrom": 2.283, "share_of_its_oxygens_on_Si": 0.58, "share_of_its_oxygens_on_Hf": 0.54}}, "Si_O_Si_bridges": 39, "oxygens_on_one_Si": 18, "O_O_bonds": 0}, "structure_from_the_learned_potentials": {"cell_angstrom": [10.5, 10.5, 30.0], "elements": "Si O O Si Si Si Si O O Si Si O Si O O O O O O Si O O Si O O O O Si O Si O Si O O O O O O Si O O O Si O Si O Si Si O Si O Si Si O O Si O O O O O O O Si O Si O O O O O O O O O O Hf O O O O O O Hf Hf O Hf Hf Hf Hf O Hf O O Hf Hf Hf O O O O O O Hf Hf O O O O O O O Hf O O Hf O O O O O Hf O Hf O O O O O O O Hf O Hf O Hf Hf O O O Hf O Hf Hf O O Tb Mg Mg Tb O O O O Tb Tb Tb O O Tb O O O", "tags": "1110011111001010100011011001101010001010101110000111001010011011011101011112112112111111121112112111212211211121221112212111221212211211211122111111111111111111111", "positions_angstrom": [[1.905, 7.545, 14.42], [4.631, 5.407, 10.316], [3.37, 7.552, 11.415], [3.596, 3.694, 6.699], [5.059, 10.08, 8.519], [7.828, 5.781, 13.495], [1.78, 7.313, 11.46], [9.846, 10.335, 12.37], [9.454, 2.117, 14.014], [2.825, 10.394, 13.684], [6.963, 6.134, 8.287], [6.933, 4.547, 8.577], [10.009, 9.479, 11.034], [4.485, 0.013, 5.309], [9.168, 5.083, 14.062], [4.47, 0.942, 7.823], [1.709, 3.531, 13.232], [0.477, 1.61, 7.966], [4.698, 9.013, 7.371], [1.615, 8.083, 7.158], [1.693, 0.905, 13.178], [10.065, 5.769, 9.422], [4.222, 6.594, 6.652], [10.492, 4.184, 11.487], [8.005, 3.243, 10.989], [10.227, 4.294, 7.308], [6.672, 10.283, 8.686], [5.181, 9.903, 11.493], [3.606, 5.194, 12.745], [5.058, 1.201, 6.306], [7.47, 1.266, 16.893], [3.952, 9.093, 5.908], [10.184, 0.105, 9.849], [4.401, 7.62, 5.372], [2.312, 8.982, 5.949], [0.42, 6.954, 7.086], [1.342, 6.845, 13.011], [8.428, 6.353, 7.584], [4.35, 3.856, 9.832], [5.656, 6.439, 7.395], [0.874, 8.544, 11.03], [4.059, 3.789, 8.247], [3.164, 3.611, 12.566], [3.269, 3.302, 10.943], [7.258, 3.266, 9.569], [4.502, 2.638, 5.855], [7.608, 0.792, 7.787], [0.862, 3.185, 7.783], [8.03, 2.126, 8.658], [7.453, 7.697, 11.022], [3.451, 7.33, 14.802], [0.63, 4.841, 10.2], [9.959, 5.845, 7.825], [2.048, 3.235, 6.683], [8.78, 8.54, 10.633], [10.395, 0.1, 8.22], [6.918, 6.987, 9.666], [1.39, 3.783, 9.21], [3.802, 5.15, 6.051], [4.468, 9.818, 9.994], [6.007, 0.724, 11.724], [8.996, 0.065, 7.358], [8.228, 9.812, 15.206], [4.315, 6.241, 11.674], [0.916, 9.347, 7.959], [7.036, 0.396, 15.597], [5.692, 2.96, 10.103], [6.304, 8.718, 11.517], [6.688, 1.162, 6.471], [1.72, 5.941, 10.64], [2.917, 7.122, 7.567], [8.03, 6.576, 12.089], [1.903, 2.065, 17.898], [1.748, 9.156, 14.19], [5.45, 7.07, 16.419], [6.94, 0.245, 24.691], [6.546, 2.565, 18.079], [8.799, 7.051, 17.051], [8.87, 6.021, 23.051], [6.442, 6.066, 21.804], [6.403, 1.512, 19.823], [10.134, 3.981, 22.31], [4.565, 2.936, 17.715], [6.052, 10.001, 19.645], [0.641, 3.559, 18.302], [10.444, 0.575, 16.715], [3.444, 1.348, 18.956], [5.581, 6.746, 20.135], [0.423, 2.34, 21.312], [5.468, 5.821, 23.561], [9.289, 7.448, 20.908], [5.799, 2.223, 21.73], [7.104, 4.069, 16.65], [3.78, 9.413, 23.519], [8.807, 8.123, 19.013], [0.073, 5.952, 21.68], [7.806, 7.599, 22.345], [1.458, 3.841, 20.178], [7.362, 9.19, 18.121], [4.066, 10.272, 20.543], [6.852, 4.823, 24.535], [4.925, 0.341, 18.009], [0.572, 7.522, 22.815], [5.7, 9.864, 23.501], [2.927, 8.563, 19.663], [6.844, 8.443, 20.709], [7.614, 2.688, 22.601], [3.951, 7.601, 21.263], [7.214, 6.533, 18.974], [7.536, 3.814, 19.247], [2.192, 2.484, 22.436], [9.718, 3.965, 16.948], [2.944, 0.556, 22.263], [6.266, 7.892, 23.671], [5.923, 9.697, 15.818], [8.272, 5.089, 17.959], [4.255, 5.246, 19.763], [6.585, 0.277, 21.884], [4.826, 4.108, 22.538], [3.948, 9.878, 12.627], [3.713, 6.553, 24.063], [3.164, 4.149, 21.347], [2.664, 7.389, 17.9], [0.743, 6.77, 17.479], [8.748, 9.279, 22.962], [10.092, 0.813, 22.406], [9.565, 9.878, 19.912], [9.105, 2.408, 24.64], [3.465, 0.326, 15.13], [2.041, 5.647, 22.028], [4.66, 1.299, 23.087], [0.437, 0.251, 18.524], [6.417, 1.553, 14.624], [8.382, 0.937, 23.522], [1.718, 0.81, 20.437], [10.398, 9.268, 21.72], [8.506, 4.064, 23.736], [1.293, 7.982, 20.507], [4.091, 2.472, 20.536], [10.149, 2.078, 19.401], [2.663, 7.68, 22.819], [1.659, 9.611, 22.567], [7.25, 8.105, 16.226], [5.163, 6.072, 14.546], [7.229, 6.88, 14.59], [4.317, 2.724, 13.259], [6.519, 2.54, 12.514], [8.682, 3.472, 15.317], [0.414, 5.024, 13.25], [4.025, 9.089, 16.71], [1.83, 4.962, 17.418], [4.881, 8.302, 18.891], [4.289, 4.564, 15.484], [6.649, 4.636, 13.628], [10.248, 0.132, 14.674], [3.91, 5.289, 17.534], [4.423, 2.349, 15.407], [0.081, 8.586, 18.055], [2.449, 10.03, 18.273], [0.071, 2.069, 12.191], [5.445, 6.743, 12.655], [10.139, 5.705, 18.96], [0.859, 7.006, 15.493]]}, "structure_after_r2SCAN": {"cell_angstrom": [10.5, 10.5, 30.0], "elements": "Si O O Si Si Si Si O O Si Si O Si O O O O O O Si O O Si O O O O Si O Si O Si O O O O O O Si O O O Si O Si O Si Si O Si O Si Si O O Si O O O O O O O Si O Si O O O O O O O O O O Hf O O O O O O Hf Hf O Hf Hf Hf Hf O Hf O O Hf Hf Hf O O O O O O Hf Hf O O O O O O O Hf O O Hf O O O O O Hf O Hf O O O O O O O Hf O Hf O Hf Hf O O O Hf O Hf Hf O O Tb Mg Mg Tb O O O O Tb Tb Tb O O Tb O O O", "tags": "1110011111001010100011011001101010001010101110000111001010011011011101011112112112111111121112112111212211211121221112212111221212211211211122111111111111111111111", "positions_angstrom": [[2.26, 7.459, 14.307], [4.723, 5.348, 10.236], [3.572, 7.51, 11.313], [3.596, 3.694, 6.699], [5.059, 10.08, 8.519], [8.153, 5.7, 13.377], [1.978, 7.332, 11.336], [10.079, 10.295, 12.34], [9.79, 2.047, 13.943], [3.111, 10.306, 13.666], [6.963, 6.134, 8.287], [6.933, 4.547, 8.577], [10.168, 9.457, 10.994], [4.485, 0.013, 5.309], [9.472, 5.019, 13.993], [4.47, 0.942, 7.823], [1.965, 3.464, 13.278], [0.477, 1.61, 7.966], [4.698, 9.013, 7.371], [1.615, 8.083, 7.158], [1.998, 0.829, 13.147], [10.071, 5.741, 9.426], [4.222, 6.594, 6.652], [10.724, 4.227, 11.55], [8.111, 3.333, 10.925], [10.227, 4.294, 7.308], [6.672, 10.283, 8.686], [5.383, 9.864, 11.445], [3.8, 5.157, 12.683], [5.058, 1.201, 6.306], [7.932, 1.164, 16.714], [3.952, 9.093, 5.908], [10.249, 0.125, 9.843], [4.401, 7.62, 5.372], [2.312, 8.982, 5.949], [0.42, 6.954, 7.086], [1.612, 6.85, 12.896], [8.428, 6.353, 7.584], [4.418, 3.8, 9.812], [5.656, 6.439, 7.395], [1.07, 8.576, 10.939], [4.059, 3.789, 8.247], [3.391, 3.562, 12.56], [3.349, 3.243, 10.934], [7.303, 3.286, 9.553], [4.502, 2.638, 5.855], [7.608, 0.792, 7.787], [0.862, 3.185, 7.783], [8.03, 2.126, 8.658], [7.627, 7.651, 10.992], [3.823, 7.304, 14.641], [0.698, 4.881, 10.196], [9.959, 5.845, 7.825], [2.048, 3.235, 6.683], [8.952, 8.504, 10.579], [10.395, 0.1, 8.22], [6.977, 6.991, 9.659], [1.39, 3.783, 9.21], [3.802, 5.15, 6.051], [4.546, 9.767, 10.006], [6.184, 0.706, 11.592], [8.996, 0.065, 7.358], [8.61, 9.691, 15.076], [4.498, 6.196, 11.591], [0.916, 9.347, 7.959], [7.406, 0.267, 15.473], [5.761, 2.915, 10.079], [6.53, 8.714, 11.516], [6.688, 1.162, 6.471], [1.82, 6.005, 10.466], [2.917, 7.122, 7.567], [8.299, 6.508, 11.974], [2.502, 1.915, 17.689], [2.03, 9.074, 14.184], [5.858, 6.949, 16.3], [7.564, 0.104, 24.55], [7.073, 2.464, 17.948], [9.282, 6.932, 16.912], [9.494, 5.88, 22.909], [7.057, 5.937, 21.656], [7.001, 1.36, 19.663], [10.758, 3.84, 22.168], [5.111, 2.861, 17.624], [6.61, 9.868, 19.495], [1.226, 3.381, 18.142], [10.906, 0.489, 16.664], [3.984, 1.221, 18.846], [6.175, 6.619, 20.019], [1.033, 2.212, 21.183], [6.092, 5.68, 23.419], [9.891, 7.302, 20.755], [6.426, 2.085, 21.585], [7.637, 3.98, 16.548], [4.405, 9.272, 23.377], [9.336, 8.007, 18.879], [0.691, 5.824, 21.541], [8.431, 7.458, 22.203], [2.092, 3.673, 20.01], [7.9, 9.088, 17.984], [4.644, 10.116, 20.404], [7.477, 4.682, 24.393], [5.437, 0.23, 17.872], [1.197, 7.381, 22.673], [6.324, 9.723, 23.359], [3.511, 8.412, 19.545], [7.461, 8.317, 20.55], [8.238, 2.547, 22.46], [4.563, 7.482, 21.127], [7.76, 6.415, 18.816], [8.068, 3.702, 19.135], [2.816, 2.343, 22.294], [10.284, 3.845, 16.807], [3.569, 0.415, 22.122], [6.89, 7.751, 23.529], [6.342, 9.539, 15.711], [8.841, 4.956, 17.852], [4.863, 5.113, 19.682], [7.21, 0.136, 21.742], [5.45, 3.967, 22.396], [4.211, 9.779, 12.616], [4.338, 6.412, 23.921], [3.774, 3.993, 21.23], [3.194, 7.243, 17.791], [1.289, 6.593, 17.381], [9.373, 9.138, 22.82], [10.717, 0.672, 22.264], [10.147, 9.731, 19.797], [9.729, 2.267, 24.499], [3.785, 0.213, 15.091], [2.665, 5.506, 21.887], [5.285, 1.158, 22.946], [0.988, 0.086, 18.415], [6.685, 1.398, 14.536], [9.006, 0.796, 23.38], [2.317, 0.686, 20.29], [11.015, 9.126, 21.595], [9.131, 3.923, 23.594], [1.88, 7.789, 20.356], [4.699, 2.303, 20.419], [10.743, 1.94, 19.282], [3.288, 7.539, 22.677], [2.283, 9.47, 22.425], [7.69, 7.965, 16.129], [5.518, 6.013, 14.419], [7.582, 6.834, 14.44], [4.574, 2.687, 13.21], [6.758, 2.48, 12.483], [9.142, 3.403, 15.244], [0.755, 5.02, 13.307], [4.444, 8.955, 16.579], [2.398, 4.819, 17.31], [5.437, 8.157, 18.748], [4.716, 4.49, 15.371], [6.948, 4.593, 13.525], [10.594, 0.074, 14.614], [4.484, 5.213, 17.452], [4.724, 2.244, 15.394], [0.624, 8.432, 17.913], [2.992, 9.881, 18.178], [0.409, 2.034, 12.131], [5.71, 6.647, 12.487], [10.706, 5.541, 18.835], [1.313, 6.735, 15.368]]}, "notes_on_the_results": {"known_limit": "Where our DFT code holds a lanthanide's 4f shell in the core, it uses pslibrary's PAW files with an added f projector. That projector was set by agreement with VASP, so a repeat in VASP isn't wholly independent. "}, "run_times": ["melt and quench of 2 cells with the learned potential PET-MAD, 64 runs (163 atoms): 2,876 to 5,284 s each on 4 vCPUs (AMD EPYC, Intel Xeon).", "r²SCAN relaxation in our DFT code, 128 runs (163 atoms): 132 to 1,214 s each on 16 vCPUs (AMD EPYC, Intel Xeon).", "HSE06 single point in our DFT code, 4 runs (163 atoms): 536 to 1,090 s each on 16 vCPUs (AMD EPYC, Intel Xeon)."]}